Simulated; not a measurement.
{"formula": "CaMoO4", "space_group": "I4_1/a", "property": "the optical frequencies, with the atoms that move in each", "method": {"name": "lattice dynamics at Γ, starting from the crystal as relaxed in MS2", "program": "VASP 6.6.1", "run_in": "MS2", "as_run": ["VASP calculated the vibrations at Γ from displacements in MS2, for the relaxed crystal."], "in_general": "The harmonic frequencies at the zone centre of the primitive cell are calculated in the ground state's own method and magnetic order, for a metal or an insulator. They leave out the longitudinal shift, anharmonicity and the rest of the zone, so they can't show that a crystal is stable. Against 15 or more crystals' measurements, r²SCAN's and HSE06's highest frequency was typically 2 or 3% off, more if soft. Our DFT code gives the force constants, or VASP the forces on displaced atoms, from which our own scripts take them. The scripts impose the crystal's symmetry and the acoustic sum rule, and find the modes."}, "notes": ["VASP calculated the vibrations at Γ from displacements in MS2, for the relaxed crystal."], "values": {"lowest_optical_vibration_at_Γ_in_cm⁻¹": 107, "highest_vibration_at_Γ_without_the_longitudinal_shift_in_cm⁻¹": 888}, "structure": {"origin_choice": 2, "cell": {"a": 5.227, "c": 11.385}, "sites": [["Ca", "4a", 0, 0.25, 0.125], ["Mo", "4b", 0, 0.25, 0.625], ["O", "16f", 0.1503, 0.0075, 0.7099]], "relaxed_in": "MS2", "starting_structure": "a measured one from the Crystallography Open Database"}, "notes_on_the_results": {"notes": ["Optical vibrations at Γ in cm⁻¹, each with the element that has the largest share of its kinetic energy: 107 (72% Mo), 144 (×2, 61% Mo), 147 (×2, 96% O), 186 (×2, 87% Ca), 189 (69% Ca), 199 (×2, 76% Ca), 207 (100% O), 213 (93% Ca), 245 (83% O), 260 (100% O), 267 (×2, 89% O), 311 (×2, 86% O), 317 (100% O), 325 (96% O), 390 (96% O), 399 (×2, 93% O), 422 (100% O), 423 (96% O), 774 (83% O), 794 (×2, 79% O), 794 (×2, 78% O), 844 (78% O), 887 (100% O), 888 (100% O). In a polar crystal these are the transverse frequencies.", "Each element's frequency in cm⁻¹, if one of its atoms moved in every primitive cell, all in step, with the other atoms held, as a root mean square over sites and directions: Ca 193, Mo 392 and O 505. The root mean square of all the frequencies at Γ, with the three acoustic ones as zero, is 449 cm⁻¹."]}, "run_times": {"this_calculation": ["VASP, MS2 forces in one displaced cell for Γ phonons, 10 runs (12 atoms, 75 k-points): 66 s to 2.0 min each on 16 vCPUs, summing to 15 min."]}}